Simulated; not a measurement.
{"formula": "Nb2RuPdSn2", "space_group": "I-42d", "property": "surface energy and band edges", "of": {"face": "(1 1 0)", "termination": "Nb2RuPdSn2, with Nb2RuPdSn2 at 2.19 Å beneath it as cut"}, "method": {"name": "r²SCAN on a slab, with HSE06 for the band edges that are marked so", "program": "dft", "known_error": "In our tests on ten faces, ionisation energies were on average 0.4 eV off in HSE06 and 0.8 in r²SCAN, and up to 1.1 and 1.7 too low (MgO), and seven faces' affinities 0.3 and 0.4 eV off on average, and up to 0.9 and 1.2; the surface energy is untested."}, "notes": ["The band edges are the crystal's own, and leave out the face's states in the gap.", "The slab is bare and stoichiometric. A learned potential (PET-OMat) chose its cut and starting positions, from which r²SCAN relaxed it, with its middle held. A reconstruction may have been missed.", "The values leave out spin–orbit coupling.", "The remaining notes are on the crystal's structure and ground state.", "In an intermetallic compound, boride, carbide or silicide of a transition metal, the gap in r²SCAN can be too wide as well as too narrow."], "caution": "Some of these results are doubtful; see the notes after them.", "structure": {"cell": {"a": 6.203, "c": 12.373}, "sites": [["Nb", "8d", 0.2377, 0.25, 0.125], ["Ru", "4a", 0, 0, 0], ["Pd", "4b", 0, 0, 0.5], ["Sn", "8d", 0.7477, 0.25, 0.125]], "relaxed_in": "r²SCAN", "starting_structure": "a calculated one from the Open Quantum Materials Database", "slab": {"atoms": 60, "thickness_A": 21.9, "surface_cell": {"a": 7.58, "b": 7.58, "gamma": 109.3}}}, "values": {"surface_energy_J_per_m2": 1.99, "ionisation_energy_eV": 4.66, "electron_affinity_eV": 3.88, "ionisation_energy_hse06_eV": 4.71, "electron_affinity_hse06_eV": 3.71, "gap_at_face_eV": 0.11, "filled_surface_states_above_valence_top_eV": 0.29, "empty_surface_states_below_conduction_bottom_eV": 0.37, "tensile_surface_stress_averaged_over_directions_N_per_m": 2.0, "outer_atoms_move_out_from_slab_middle_A": {"Nb": -0.16, "Sn": 0.22, "Pd": -0.08, "Ru": -0.14}}, "ground_state": {"method": "r²SCAN", "program": "dft", "energy_above_hull_meV_per_atom": 2, "magnetic_order": "none"}, "notes_on_the_results": {"notes": ["The band edges in HSE06 rest on its gap for the crystal, of 0.99 eV. In our tests on eight semiconductors of Ru or Ir, HSE06's gaps were 0.3 eV wider than measured on average, and r²SCAN's were the nearer in six.", "HSE06 was run on a mesh that is coarse for a slab with no gap, so its band edges are less sure.", "The cut breaks 14.7 Nb–Sn (3.04 to 3.16 Å), 3.7 Nb–Pd (2.73 Å), 3.7 Nb–Ru (2.64 Å), 3.7 Pd–Sn (2.68 Å) and 3.7 Ru–Sn (2.69 Å) bonds per nm², for the two new faces together."]}, "run_times": {"this_property": ["The learned potential PET-OMat, first guess at the structure, which DFT may not use (12 atoms): 16 s on 4 vCPUs (Intel Xeon).", "The learned potential PET-OMat, screening and relaxations of candidate slabs, 3 runs (at most 128 atoms): from 35 s (1 face) to 10 min (12 faces) on 16 vCPUs, summing to 12 min.", "r²SCAN relaxation in a fixed cell, 12 runs (cell with vacuum): from 22 s (24 atoms, 16 k-points, 5 steps) to 4.6 min (72 atoms, 18 k-points, 7 steps) on 16 vCPUs, summing to 19 min.", "r²SCAN single point, 20 runs: from 17 s (36 atoms, 9 k-points, cell with vacuum) to 7.0 min (72 atoms, 45 k-points, cell with vacuum) on 16 vCPUs, summing to 35 min.", "r²SCAN single point, 2 runs: 43 s (24 atoms, 16 k-points, cell with vacuum) and 49 s (12 atoms, 150 k-points) on 4 vCPUs (Intel Xeon).", "r²SCAN single point with band energies (60 atoms, 64 k-points, bands at 20 k-points, cell with vacuum): 4.9 min on 16 vCPUs (Intel Xeon).", "r²SCAN single point with band energies (12 atoms, 75 k-points, bands at 1 k-point): 8 s on 4 vCPUs (Intel Xeon).", "HSE06 single point with band energies (12 atoms, 75 k-points, bands at 3 k-points): 33 s on 16 vCPUs (AMD EPYC).", "HSE06 single point, 4 runs (cell with vacuum): from 2.5 min (36 atoms, 9 k-points) to 11 min (48 atoms, 8 k-points) on 16 vCPUs, summing to 28 min.", "Together these used 27 vCPU-hours.", "These runs were for 4 cuts of its faces together."]}}